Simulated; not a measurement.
{"formula": "UB2", "space_group": "P6/mmm", "property": "magnetic ground state among collinear orders", "method": {"name": "r²SCAN", "program": "dft", "known_error": "On compounds of Ce, Yb and the actinides in our tests, it told rightly whether a magnet has a net moment or is an antiferromagnet in 29 of 41, and gave moments to 30 of 43 that have no magnetic order."}, "notes": ["The moments are spins alone, and a site's is that within a sphere whose radius is about 0.4 of its atom's shortest bond.", "The values with spin–orbit coupling rest on a further run, with no atom moved and the spins started along c. All the others leave it out.", "The polarisation is averaged over about 0.1 eV.", "A partly filled 5f shell has several states in r²SCAN, and a calculation can end in one that is up to 0.1 eV per atom above the lowest, with another gap and another ranking of the magnetic orders. In our tests, r²SCAN's volumes for metals with moments on uranium ran from 4% too small to 7% too large.", "The moments on uranium are the spins alone, without the orbital moment, which opposes the spin and is usually as large or larger. The real moments on uranium, and their order, may be quite different, and in many such metals they vanish.", "DFT can miss strong correlation in the 5f bands of uranium, so the real states at the Fermi level may be quite different.", "r²SCAN can give a metal moments that are too large, or that the real one lacks, and can choose the wrong order."], "caution": "Some of these results are doubtful; see the notes after them.", "values": {"magnetic_order": "ferromagnetic", "kind_of_order_is_decided_in_this_method": false, "net_moment_μB_per_formula_unit": 1.2, "magnetisation_T": 0.42, "site_moments_μB": {"U": 1.02}, "spin_polarisation_at_fermi_level_percent": 20, "with_spin_orbit": {"sizes_of_spin_moments_μB": {"U": 0.87}, "net_spin_moment_μB_per_formula_unit": 1.04}, "without_it_on_the_same_k_points": {"sizes_of_spin_moments_μB": {"U": 1.0}, "net_spin_moment_μB_per_formula_unit": 1.18}, "list_of_orders": [{"order": "parallel spins", "energy_meV_per_magnetic_atom": 0}, {"order": "spins opposed in none of the U–U pairs at 3.08 Å and all at 4.06 Å", "energy_meV_per_magnetic_atom": 2.4}, {"order": "spins opposed in 1/3 of the U–U pairs at 3.08 Å and none at 4.06 Å (0.7 μB on U)", "energy_meV_per_magnetic_atom": 24}, {"order": "spins opposed in 1/3 of the U–U pairs at 3.08 Å and all at 4.06 Å (0.7 μB on U)", "energy_meV_per_magnetic_atom": 24}]}, "structure": {"cell": {"a": 3.086, "c": 4.054}, "sites": [["U", "1a", 0, 0, 0], ["B", "2d", "1/3", "2/3", 0.5]], "relaxed_in": "r²SCAN", "starting_structure": "a measured one from the Crystallography Open Database"}, "ground_state": {"method": "r²SCAN", "program": "dft", "energy_above_hull_meV_per_atom": 0}, "notes_on_the_results": {"notes": ["By their coarse meshes of k-points, the list's energies can be several meV off.", "The magnetic order is undecided, since the lowest states are too close to rank with confidence. One of them has opposed spins and no net moment, and the values are for another.", "This is the lowest state found from nine collinear starts. The list's distances and energies, per U, are from rougher runs with fewer k-points, on the structure relaxed from parallel spins. With the two compared states relaxed and with the full k-points, the best other state lies 2.4 meV per U higher. The list leaves out further states, from +32 up.", "Spin–orbit coupling takes the ground state's density of states at the Fermi level from 0.66 to 0.96 per eV per atom. So large a change may come from a sharp peak, and is then unreliable."]}}